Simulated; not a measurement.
{"formula": "CdF2·H2O", "space_group": "Cmc2_1", "property": "spin–orbit splittings at the band edges", "method": {"name": "r²SCAN with spin–orbit coupling", "program": "dft", "known_error": "In our tests on 11 semiconductors with no atom heavier than tellurium, r²SCAN's split-off energies were typically 5% under the measured ones (in Carrier and Wei, arXiv:cond-mat/0403409), while its gaps are usually too narrow, and its spin splittings have had only one test against measurement (Sakano et al., arXiv:1205.3005)."}, "notes": ["The bands, and so the gap, were made self-consistent with spin–orbit coupling, with no atom moved.", "Coordinates of k are in the reciprocal axes of the conventional cell.", "The remaining notes are on the crystal's structure and ground state.", "The gap in r²SCAN+rVV10 is typically 20 to 30% too narrow, by our tests."], "values": {"r²SCAN_gap_without_the_coupling_eV": 4.05, "r²SCAN_gap_with_the_coupling_eV": 4.04, "valence_top_at": "near k = (0.98, 0.05, 0)", "conduction_bottom_at": "Γ", "valence_spin_splitting_meV": 1, "valence_spin_splitting_coefficient_α_eV_Å": "under 0.05", "conduction_spin_splitting_meV": 0, "conduction_spin_splitting_coefficient_α_eV_Å": "under 0.05"}, "structure": {"cell": {"a": 7.418, "b": 5.392, "c": 5.383}, "sites": [["Cd", "4a", 0, 0.2006, 0], ["O", "4a", 0, 0.3906, 0.3893], ["H", "8b", 0.1032, 0.3165, 0.4795], ["F", "8b", 0.1811, 0.1006, 0.668]], "relaxed_in": "r²SCAN+rVV10", "starting_structure": "a calculated one from the Alexandria database"}, "ground_state": {"method": "r²SCAN+rVV10", "program": "dft", "energy_above_hull_meV_per_atom": 52, "magnetic_order": "none"}, "notes_on_the_results": {"notes": ["Without the coupling, neither edge is a threefold level that lies clear of the other bands, so no split-off energy is given.", "Spins at the valence edge: the band's two branches lie within 1 meV of each other. Near the zone-boundary point k = (1, 0, 0) they have no splitting that is linear in k, or one with a coefficient under 0.05 eV Å. The fit gives about 0.021, which is too small to be resolved here.", "Spins at the conduction edge: the band's two branches lie within 1 meV of each other. Near Γ they have no splitting that is linear in k, or one with a coefficient under 0.05 eV Å."]}, "run_times": {"this_property": ["r²SCAN single point, 2 runs (12 atoms): 8 s (90 k-points) and 13 s (384 k-points) on 4 vCPUs (Intel Xeon).", "r²SCAN single point with band energies, 2 runs (12 atoms, 90 k-points): 7 s (bands at 14 k-points) and 17 s (bands at 106 k-points) on 4 vCPUs (Intel Xeon).", "r²SCAN+SOC single point with band energies (12 atoms, 90 k-points, with a search for the band edges over many further k-points): 26 s on 16 vCPUs (Intel Xeon).", "Together these used 9.9 vCPU-minutes."]}}